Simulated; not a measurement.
{"formula": "Bi12GeO20", "space_group": "I23", "property": "an insulator's quasiparticle gap, as photoemission measures it", "method": {"name": "a repeat of G₀W₀, starting from the crystal as relaxed in r²SCAN", "program": "VASP 6.6.1", "settings": {"start": "r²SCAN"}, "as_run": ["G₀W₀ was repeated only on a coarser k-mesh and with the smaller bases, with no estimate of the repeat's own error. The corrections for finer meshes and for the largest basis are our DFT code's in both results, and are unchecked."], "by_quantity": ["band gap, least direct gap: G₀W₀ from r²SCAN"], "the_first_calculation_in_general": "One step of many-body perturbation theory corrects a starting functional's band edges for screened exchange and correlation. Excitons, phonons and spin–orbit coupling, which usually lower absorption edges, are left out. Started from r²SCAN it averaged 0.1 eV above 24 simple solids' measured gaps, and started from HSE06 0.3, scattering by 0.2. From r²SCAN, shallow filled d levels left gaps too narrow, by 1.4 eV in CuCl and 0.5 in ZnO, probably partly because our basis is incomplete. Our DFT code calculates the quasiparticle levels. Our own scripts extrapolate them in plane waves and k-points, interpolate the corrections onto the crystal's denser bands, and for heavy atoms may estimate spin–orbit coupling from its effect in r²SCAN."}, "notes": ["VASP repeated G₀W₀ from r²SCAN on the ground state's structure, with its own PAW files, on 1 k-point. A band edge lies off that mesh, so the two codes are taken to differ there as they do on it. VASP also repeated the runs that extrapolate the basis, up to a cutoff of 165 eV in the screening, on a coarse mesh. The corrections for finer meshes and higher cutoffs are our DFT code's."], "caution": "Some of these results are doubtful; see the notes after them.", "structure": {"cell": {"a": 10.191}, "sites": [["Bi", "24f", 0.0165, 0.1762, 0.6813], ["Ge", "2a", 0, 0, 0], ["O", "8c", 0.1003, 0.1003, 0.1003], ["O", "8c", 0.3049, 0.3049, 0.3049], ["O", "24f", 0.0127, 0.3663, 0.2515]], "relaxed_in": "r²SCAN", "starting_structure": "a measured one from the Crystallography Open Database"}, "values": {"band_gap_by_G₀W₀_from_r²SCAN_in_eV": 3.84, "least_direct_gap_by_G₀W₀_from_r²SCAN_in_eV": 4.19, "excess_of_the_least_direct_gap_over_the_band_gap_by_G₀W₀_from_r²SCAN_in_eV": 0.35}, "notes_on_the_results": {"notes": ["Band gap by G₀W₀: 3.84 eV with VASP's runs in place of those of our DFT code, against 3.83 from our DFT code alone. The least direct gap is 4.19 eV, against 4.17.", "G₀W₀ was repeated only on a coarser k-mesh and with the smaller bases, with no estimate of the repeat's own error. The corrections for finer meshes and for the largest basis are our DFT code's in both results, and are unchecked."]}, "run_times": {"this_calculation": ["VASP, G₀W₀@r²SCAN quasiparticle energies with their ground state, 2 runs (33 atoms, 1 k-point): 15 min (1,504 bands, 105 eV screening cutoff) and 16 min (1,408 bands, 100 eV screening cutoff) on 16 vCPUs (AMD EPYC).", "VASP, G₀W₀@r²SCAN quasiparticle energies with their ground state (33 atoms, 1 k-point, 2,760 bands, 165 eV screening cutoff): 13 min on 60 vCPUs (AMD EPYC).", "Together these used 21 vCPU-hours."]}}